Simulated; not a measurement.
{"formula": "BaMgAg2Au", "space_group": "Imm2", "property": "Mössbauer parameters", "of": {"nucleus": "197Au"}, "method": {"name": "r²SCAN", "program": "dft", "known_error": "Those of linear gold(I) were 11 to 38% too small, and those of square-planar gold(III) up to 1.9 mm/s off, most of all where the measured one is near zero."}, "notes": ["Spin–orbit coupling is left out, which can move the gradients at and beside Au. In our tests it moved some heavy elements' by next to nothing, and Bi's in Bi₂Se₃ by over half.", "The line was fitted to shifts from −1.47 to +2.45 mm/s, so one outside that range may be further off."], "values": {"sites": {"Au": {"isomer_shift_mm_per_s": null, "quadrupole_splitting_mm_per_s": -2.1, "Vzz_1e21_V_per_m2": -19.3, "asymmetry": 0.38, "Vzz_axis": "along c (towards a neighbouring Ag)"}}}, "structure": {"cell": {"a": 4.366, "b": 4.507, "c": 12.651}, "sites": [["Ba", "2a", 0, 0, 0], ["Mg", "2b", 0, 0.5, 0.2428], ["Ag", "2a", 0, 0, 0.3824], ["Ag", "2b", 0, 0.5, 0.7445], ["Au", "2a", 0, 0, 0.6061]], "relaxed_in": "r²SCAN", "starting_structure": "a calculated one from the Alexandria database"}, "ground_state": {"method": "r²SCAN", "program": "dft", "energy_above_hull_meV_per_atom": 61, "magnetic_order": "none"}, "notes_on_the_results": {"notes": ["The parameters are for atoms at rest. Velocities are for the γ ray of 77.3 keV. The splitting has the sign of eQVzz, for the ground level's tabulated quadrupole moment Q of +547 mb (Stone, IAEA, INDC(NDS)-0833, 2021).", "At Au the isomer shift comes out as +5.85 mm/s.", "By Löwdin's projections in the DFT code, Au's d orbitals hold 9.77 electrons, and dxy + dx²−y² − (dxz + dyz)/2 − dz² is 0.00, with z along the axis of Vzz. These counts move charge from anions to cations, so they compare only between sites with like neighbours, and to about 0.03 electron. A positive imbalance makes Vzz more positive, but uneven p orbitals, which aren't counted, often outweigh it.", "The isomer shift is against a source in Pt, from the density at the nucleus by a straight line that is fitted to the measured shifts of 12 sites. It misses those by nearly a fifth of their range, so the shift isn't given as a value."]}, "run_times": {"this_property": ["r²SCAN single point with electric field gradients (5 atoms, 3,200 k-points): 68 s on 4 vCPUs (Intel Xeon).", "r²SCAN single point with electric field gradients on a coarser k-mesh as a check (5 atoms, 1,536 k-points): 57 s on 4 vCPUs (Intel Xeon).", "r²SCAN single point (5 atoms, 768 k-points): 40 s on 4 vCPUs (AMD EPYC).", "Together these used 11 vCPU-minutes."]}}